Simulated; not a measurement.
{"formula": "La8As3NTe4", "space_group": "R-3m", "property": "relaxed structure and formation energy", "method": {"name": "r²SCAN+rVV10", "program": "dft"}, "notes": ["A learned potential took the relaxation's first steps, and DFT finished it. No distortion of lower symmetry was looked for, except any that an order of spins or orbitals brings, so the crystal may be unstable against one.", "The values with spin–orbit coupling rest on a further run, with no atom moved. All the others leave it out.", "The hull is built from a list of measured and predicted phases of these elements, in the same method. Most of those were relaxed by a learned potential and then loosely by DFT, which in a few left the potential's cell as it was.", "The states at the Fermi level are averaged over about 0.1 eV.", "A label such as La1 counts that element's sites, in the structure's order.", "Our list of phases has no other structure of this formula, so none was compared."], "structure": {"cell": {"a": 8.657, "c": 22.177}, "sites": [["La", "6c", 0, 0, 0.2414], ["La", "18h", 0.1552, 0.8448, 0.5697], ["As", "9d", 0.5, 0, 0.5], ["N", "3b", 0, 0, 0.5], ["Te", "3a", 0, 0, 0], ["Te", "9e", 0.5, 0, 0]], "relaxed_in": "r²SCAN+rVV10", "before_relaxation": {"source": "a calculated one from the Alexandria database", "space_group": "R-3m", "cell": {"a": 8.686, "c": 22.273}, "sites": [["La", "6c", 0, 0, 0.2415], ["La", "18h", 0.155, 0.845, 0.5696], ["As", "9d", 0.5, 0, 0.5], ["N", "3b", 0, 0, 0.5], ["Te", "3a", 0, 0, 0], ["Te", "9e", 0.5, 0, 0]]}}, "values": {"formation_energy_eV_per_atom": -1.792, "energy_above_hull_meV_per_atom": 76, "cohesive_energy_eV_per_atom": 5.41, "band_gap_eV": 0.0, "states_at_fermi_level_per_eV_per_atom": 0.41, "unenhanced_sommerfeld_coefficient_mJ_per_K2_per_mol_of_atoms": 0.96, "density_g_per_cm3": 6.44, "volume_Å3_per_atom": 29.98, "magnetic_order": "none", "formation_energy_with_spin_orbit_eV_per_atom": -1.791, "band_gap_with_spin_orbit_eV": 0.0, "states_at_fermi_level_with_spin_orbit_per_eV_per_atom": 0.41, "dimensions_of_bonding": 3, "is_polar": false, "nearest_neighbours_Å": {"La–N": 2.79, "La–As": 3.0, "La–Te": 3.22}, "neighbours": {"La1": "3 As at 3.00 Å and 3 Te at 3.22 Å [LaAs₃Te₃ octahedron, angles 84 to 92°]", "La2": "1 N at 2.79 Å, 2 As at 3.02 Å, 3 Te (2 at 3.24 and 1 at 3.43 Å) and 4 La (2 at 3.87 and 2 at 4.03 Å) [LaNAs₂Te₃ octahedron, angles 81 to 96°]", "As": "6 La (2 at 3.00 and 4 at 3.02 Å)", "N": "6 La at 2.79 Å", "Te1": "6 La at 3.43 Å", "Te2": "6 La (2 at 3.22 and 4 at 3.24 Å)"}, "lowest_mixture_of_other_formulas": [{"formula": "La2AsTe", "space_group": "R-3m", "share_of_atoms": 0.75, "formation_energy_eV_per_atom": -1.906, "structure_is_from": "Alexandria"}, {"formula": "La2NTe", "space_group": "P4/nmm", "share_of_atoms": 0.25, "formation_energy_eV_per_atom": -1.756, "structure_is_by_analogy": true}], "energy_above_that_mixture_meV_per_atom": 76}, "notes_on_the_results": {"notes": ["Through its 3 As and 3 Te, La1 shares edges with 12 La, and corners with 6 La (La–As/Te–La 180°). Through its 2 As, 1 N and 3 Te, La2 shares edges with 12 La, and corners with 6 La (La–N/As/Te–La 180°).", "The formation energy is relative to double hcp La, grey As, N₂ molecules and trigonal Te.", "No lower state came from starting with parallel spins."], "on_the_method": {"known_error": "On compounds with a large volume per atom in our tests, it missed measured formation enthalpies by 0.06 eV per atom and volumes by 1.7% on average. Its competing phases and elements may have used any of our builds. Put on one zero, their energies agreed within 0.13 meV per atom in nine of ten, but about one magnetic run in fifty ended in another state."}}, "run_times": {"relaxation_and_ground_state": ["The learned potential PET-MAD, first guess at the structure, which DFT may not use (16 atoms): 11 s on 4 vCPUs (Intel Xeon).", "r²SCAN+rVV10 single point, 2 runs (16 atoms): 23 s (4×4×4 k-mesh, light settings) and 45 s (25 k-points, spin-polarised) on 4 vCPUs (Intel Xeon).", "r²SCAN+rVV10 single point, 3 runs (16 atoms): from 7 s to 21 s (both of those: 4×4×4 k-mesh, spin-polarised, light settings) on 16 vCPUs, summing to 45 s.", "r²SCAN+rVV10 relaxation (16 atoms, 108 k-points, 5 steps): 12 s on 16 vCPUs (AMD EPYC).", "r²SCAN+rVV10 single point with band energies (16 atoms, 100 k-points, bands at 65 k-points): 16 s on 16 vCPUs (AMD EPYC).", "r²SCAN+rVV10 single point with density of states (16 atoms, 50 k-points, 400-point k-mesh for the density of states): 9 s on 16 vCPUs (AMD EPYC).", "r²SCAN+rVV10+SOC single point with density of states (16 atoms, 50 k-points, 400-point k-mesh for the density of states): 39 s on 16 vCPUs (AMD EPYC).", "Together these used 38 vCPU-minutes."]}}